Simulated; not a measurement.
{"title": "Ge₂H₆(g) → GeH₃* + GeH₃*, at the two atoms of one dimer (bare Si and bare Si) on otherwise H-covered Si₀.₅Ge₀.₅(001)-2×1", "sort": "dissociative adsorption", "process": "epitaxy on Si₀.₅Ge₀.₅ from the vapour, or its doping, pretreatment or contamination", "equation": "Ge₂H₆(g) → GeH₃* + GeH₃*", "surface": "H-covered Si₀.₅Ge₀.₅(001)-2×1: rows of dimers, eight to a cell. Each dangling bond bears H, except at the reacting site. The site is the two atoms of one dimer (Si and Si), which are bare. What it costs to uncover a site isn't counted. In the equation, * marks a group on the surface.", "molecules": ["digermane"], "series": [{"series": "dissociative adsorption, as the crystal changes (reaction: Ge₂H₆(g) → GeH₃* + GeH₃*; face: (001)-2×1; cover of the other sites: H; site: the two atoms of one dimer)", "what_changes": "the crystal", "here": "Si₀.₅Ge₀.₅, at the two atoms of one dimer (bare Si and bare Si)"}, {"series": "dissociative adsorption, as the strain changes (reaction: Ge₂H₆(g) → GeH₃* + GeH₃*; crystal: Si₀.₅Ge₀.₅; face: (001)-2×1; cover of the other sites: H; at the two atoms of one dimer (bare Si and bare Si))", "what_changes": "the strain", "here": "none"}, {"series": "dissociative adsorption, as the reaction changes (crystal: Si₀.₅Ge₀.₅; face: (001)-2×1; cover of the other sites: H; at the two atoms of one dimer (bare Si and bare Si))", "what_changes": "the reaction", "here": "Ge₂H₆(g) → GeH₃* + GeH₃*"}], "method": {"slab": "The slab has 7 atomic layers, and was built at the weighted mean of the r²SCAN+rVV10 lattice constants of Si and Ge. Its atoms are in one fixed random arrangement, apart from the site's, and other arrangements would give other values. Its lowest two layers are held, as is the underside's ending of H. The top's reconstruction and cover were chosen, and weren't tested against others. For this record DFT relaxed all but the 64 held atoms of the slab's 158 (Ge₅₅Si₅₇H₄₆), in a periodic cell of 15.69 by 15.69 Å at 90° (2.46 nm²) that is 27.5 Å high.", "dft": "Plane-wave PAW DFT in our DFT code, with a cutoff of 510 eV (around which the plane waves fade out), the single k-point (0.25, 0.25), Gaussian smearing of 0.02 eV and a dipole correction. Each gas is one molecule in a box, at the same cutoff. Structures were converged on r²SCAN+rVV10's own forces, to 0.03 eV/Å unless a doubt says otherwise, by our optimiser, in which a learned potential only chooses the next point. Each energy is then a single point with a search for lower electronic states, magnetic ones included. The values in HSE06-D3(BJ), rev-vdW-DF2, RPBE and ωB97M-V are such single points on r²SCAN+rVV10's structures, and not those methods' own minima or saddles. RPBE has no dispersion term, so can put a state that dispersion binds, as it does a large adsorbed molecule, far too high.", "search": "Paths were searched with the potential PET-MAD (PET-MAD-S 1.6, learned from r²SCAN without spin), with D3(BJ) added. From 2 choices of reacting atoms it relaxed 101 poses with the bonds half made, tried to climb from 9 of them to saddles, and drove the bonds from 10 other starts, and found 13 paths, repeats included. 3 of the lowest paths were then tried in DFT. The record gives one that runs downhill from the gas if there is one, and otherwise the lowest, preferring those without side reactions. Each saddle has a negative curvature in DFT, and was followed down on both sides. A lower path, or another reaction altogether, may exist. Any barrier between the gas and the path's start wasn't searched for in DFT.", "zero_point_terms": "They are harmonic, from the vibrations of 14 atoms at and around the reacting bonds, with all the others held. Each is for r²SCAN+rVV10's own states, and needn't suit a method whose value is between others.", "warnings": "The optimiser's points go through the program's interface for dynamics, which can warn of a trajectory's energy whenever the search jumps to an unrelated structure. A real change of electronic state at a given structure shows against its single point, and is then listed as a doubt."}, "known_errors": ["This sort of step missed our check against measurements. Against 3 measured activation energies of hydrides' and HCl's sticking on Si(001) and Ge(001), with zero-point terms added and the lowest of our mechanisms for each, r²SCAN+rVV10 was off by 0.33 eV on average (98% of their mean size), and too low in each. On the same structures the error was 0.26 eV (77%) in HSE06-D3(BJ), 0.21 eV (62%) in rev-vdW-DF2, 0.19 eV (57%) in RPBE. An apparent activation energy of sticking is only a rough measure of the saddle's energy from the gas.", "In 94 random steps of this kind, a second search with two to four times the tries found a path more than 0.1 eV lower, or one with no barrier, in 6, where barriers averaged 1.0 eV. Six slower ones hadn't ended, and neither search can find a mechanism that wasn't among its routes.", "On our structures, mostly of non-metals, VASP's single points repeated 133 of r²SCAN+rVV10's barriers to 0.008 eV on average (1% of their mean size), and 159 reaction energies to 0.012 eV (1%). A finer k-mesh moved such values by under 0.01 eV on average (under 1%), and by 0.17 eV at most.", "Energies are electronic ones, extrapolated to no smearing, with no zero-point, thermal or entropy terms and no spin–orbit coupling. They hold for this slab and coverage, and the slab's size wasn't varied for this case."], "doubts": ["Some of these results are doubtful; see the notes after them."], "reacting_bonds": {"site_and_mechanism": "GeH₃ goes to a surface Si atom and GeH₃ to the other", "bonds_to_form": ["Ge159–Si11", "Ge160–Si12"], "bonds_to_break": ["Ge159–Ge160"]}, "outcome": "One saddle was found on the path.", "values": [{"quantity": "barrier", "definition": "The energy of the saddle less that of the adsorbed complex. The path itself starts 0.16 eV above the latter, and no barrier between those two was calculated.", "eV": {"r²SCAN+rVV10": 0.62, "HSE06-D3(BJ)": 0.55, "rev-vdW-DF2": 0.6, "RPBE": 0.72, "ωB97M-V": 0.63}, "agreement": "The slab's 4 methods with dispersion span 0.08 eV, or 13% of r²SCAN+rVV10's value.", "zero_point_term_to_add_eV": {"r²SCAN+rVV10": 0.0}}, {"quantity": "saddle's energy from the gas", "definition": "The energy of the saddle less that of the reactants apart. It's negative where the saddle lies below the gas's level.", "eV": {"r²SCAN+rVV10": 0.11, "HSE06-D3(BJ)": -0.15, "rev-vdW-DF2": 0.1, "RPBE": 0.96, "ωB97M-V": 0.0}, "agreement": "The slab's 4 methods with dispersion disagree on the sign, and span 0.26 eV, or 236% of r²SCAN+rVV10's value. RPBE, without dispersion, has the same sign as r²SCAN+rVV10.", "zero_point_term_to_add_eV": {"r²SCAN+rVV10": 0.01}}, {"quantity": "reverse barrier", "definition": "The energy of the saddle less that of the path's end.", "eV": {"r²SCAN+rVV10": 2.73, "HSE06-D3(BJ)": 2.68, "rev-vdW-DF2": 2.48, "RPBE": 2.76, "ωB97M-V": 2.77}, "agreement": "The slab's 4 methods with dispersion span 0.29 eV, or 11% of r²SCAN+rVV10's value.", "zero_point_term_to_add_eV": {"r²SCAN+rVV10": -0.02}}, {"quantity": "largest rise", "definition": "Each method's own largest rise from one state to a later one, between the reactants and the products, among the states that it calculated. In r²SCAN+rVV10 it's from the adsorbed complex to the saddle.", "eV": {"r²SCAN+rVV10": 0.62, "HSE06-D3(BJ)": 0.55, "rev-vdW-DF2": 0.6, "RPBE": 0.96, "ωB97M-V": 0.63}, "agreement": "The slab's 4 methods with dispersion span 0.08 eV, or 13% of r²SCAN+rVV10's value.", "zero_point_term_to_add_eV": {"r²SCAN+rVV10": 0.0}}, {"quantity": "adsorption energy", "definition": "The energy of the adsorbed complex less that of the reactants apart. It's negative where the gas binds, before it reacts. Only places near the reacting sites were searched.", "eV": {"r²SCAN+rVV10": -0.51, "HSE06-D3(BJ)": -0.7, "rev-vdW-DF2": -0.5, "RPBE": 0.24, "ωB97M-V": -0.63}, "agreement": "The slab's 4 methods with dispersion agree on the sign, and span 0.20 eV, or 39% of r²SCAN+rVV10's value. RPBE, without dispersion, has the opposite sign to r²SCAN+rVV10.", "zero_point_term_to_add_eV": {"r²SCAN+rVV10": 0.01}}, {"quantity": "reaction energy", "definition": "The energy of the path's end less that of the reactants apart. It's negative where the step releases energy. The product is the minimum in which this path ends, and may not be the lowest.", "eV": {"r²SCAN+rVV10": -2.63, "HSE06-D3(BJ)": -2.83, "rev-vdW-DF2": -2.38, "RPBE": -1.8, "ωB97M-V": -2.77}, "agreement": "The slab's 4 methods with dispersion agree on the sign, and span 0.45 eV, or 17% of r²SCAN+rVV10's value. RPBE, without dispersion, has the same sign as r²SCAN+rVV10.", "zero_point_term_to_add_eV": {"r²SCAN+rVV10": 0.03}}], "rate_constants": {"about": "log₁₀ of rates in s⁻¹ over one saddle at one site, by harmonic transition-state theory. Each takes its method's energies, and r²SCAN+rVV10's quantum vibrations of the atoms that the zero-point terms cover, with those under 50 cm⁻¹ raised to that. The spread is that of the methods with dispersion. It isn't the whole error, since tunnelling, other paths, anharmonic motion and the other atoms' entropy are left out. None is given where a barrier is too low for the theory, or from a molecule that the method binds by under 3kT. They haven't been checked against measurements, and aren't rates of growth or etching.", "tables": [{"of": "From the gas over the saddle. It's for a free site and an ideal gas at 1 Torr, and holds while adsorbed molecules mostly desorb again. None is given where they would mostly fill the site.", "rates": [{"celsius": 400, "log10_per_second": {"r²SCAN+rVV10": 0.0, "HSE06-D3(BJ)": 1.9, "rev-vdW-DF2": 0.0, "RPBE": -6.4, "ωB97M-V": 0.8}, "spread_in_decades": 1.9}, {"celsius": 600, "log10_per_second": {"r²SCAN+rVV10": 0.4, "HSE06-D3(BJ)": 1.9, "rev-vdW-DF2": 0.4, "RPBE": -4.6, "ωB97M-V": 1.0}, "spread_in_decades": 1.5}, {"celsius": 800, "log10_per_second": {"r²SCAN+rVV10": 0.6, "HSE06-D3(BJ)": 1.9, "rev-vdW-DF2": 0.7, "RPBE": -3.4, "ωB97M-V": 1.2}, "spread_in_decades": 1.3}, {"celsius": 1000, "log10_per_second": {"r²SCAN+rVV10": 0.9, "HSE06-D3(BJ)": 1.9, "rev-vdW-DF2": 0.9, "RPBE": -2.5, "ωB97M-V": 1.3}, "spread_in_decades": 1.0}]}, {"of": "From the adsorbed complex over the saddle. The molecule can desorb instead, so this doesn't rank gases by how readily they react.", "rates": [{"celsius": 400, "log10_per_second": {"r²SCAN+rVV10": 7.6, "HSE06-D3(BJ)": 8.0, "rev-vdW-DF2": 7.7, "RPBE": null, "ωB97M-V": 7.5}, "spread_in_decades": 0.5}, {"celsius": 600, "log10_per_second": {"r²SCAN+rVV10": 8.6, "HSE06-D3(BJ)": 9.0, "rev-vdW-DF2": 8.7, "RPBE": null, "ωB97M-V": 8.6}, "spread_in_decades": 0.4}, {"celsius": 800, "log10_per_second": {"r²SCAN+rVV10": 9.3, "HSE06-D3(BJ)": 9.6, "rev-vdW-DF2": 9.4, "RPBE": null, "ωB97M-V": 9.3}, "spread_in_decades": 0.3}, {"celsius": 1000, "log10_per_second": {"r²SCAN+rVV10": 9.8, "HSE06-D3(BJ)": 10.0, "rev-vdW-DF2": 9.8, "RPBE": null, "ωB97M-V": 9.7}, "spread_in_decades": 0.3}]}, {"of": "Backwards from the path's end over the saddle.", "rates": [{"celsius": 400, "log10_per_second": {"r²SCAN+rVV10": -8.5, "HSE06-D3(BJ)": -8.1, "rev-vdW-DF2": -6.6, "RPBE": -8.7, "ωB97M-V": -8.8}, "spread_in_decades": 2.2}, {"celsius": 600, "log10_per_second": {"r²SCAN+rVV10": -3.8, "HSE06-D3(BJ)": -3.5, "rev-vdW-DF2": -2.4, "RPBE": -4.0, "ωB97M-V": -4.0}, "spread_in_decades": 1.6}, {"celsius": 800, "log10_per_second": {"r²SCAN+rVV10": -0.9, "HSE06-D3(BJ)": -0.6, "rev-vdW-DF2": 0.3, "RPBE": -1.0, "ωB97M-V": -1.0}, "spread_in_decades": 1.3}, {"celsius": 1000, "log10_per_second": {"r²SCAN+rVV10": 1.1, "HSE06-D3(BJ)": 1.4, "rev-vdW-DF2": 2.1, "RPBE": 1.0, "ωB97M-V": 1.0}, "spread_in_decades": 1.1}]}]}, "states": {"about": "All of these are r²SCAN+rVV10's, unless a key names another method. An atom's number is its place in the cell, and a bonded neighbour is any atom within about 1.3 times the sum of the covalent radii, which at a saddle can be a mere contact. Energies count from the surface before the step, with any arriving gas far away. An imaginary wavenumber is from DFT's curvature along a direction that the optimiser's model gave, so its size is a lower limit. Stiff vibrations are the harmonic ones above 1300 cm⁻¹, of the atoms around the reacting bonds alone. Bader's charges are left out where their basins were doubtful, and on a slab with covalent bonds between like atoms, where their signs can mislead. Löwdin's are on another scale, and are too positive by the electrons that their orbitals miss, as their mean shows. A slab's gap and edges are those of the whole thin slab at its k-points, surface states and underside included, so they aren't the material's own. Those points omit Γ, so they can overstate even the slab's gap, and serve only to compare states. Where a molecule has no bound empty level, its LUMO is a state of its box. The dipole is the whole cell's, and is positive where its positive end is on top.", "in_order": [{"state": "the surface before the step", "is": "a minimum", "bonded_neighbours_Å": {"Si11": "Si12 2.30, Si27 2.38, Ge23 2.43", "Si12": "Si11 2.30, Ge24 2.36, Ge28 2.37"}, "loewdin_charges_e": {"Si11": -0.12, "Si12": 0.25, "mean of all atoms": 0.03}, "gap_eV": {"r²SCAN+rVV10": 1.22, "HSE06-D3(BJ)": 1.59}, "band_edges_from_the_vacuum_eV": {"r²SCAN+rVV10": {"highest_filled": -5.06, "lowest_empty": -3.83}, "HSE06-D3(BJ)": {"highest_filled": -5.22, "lowest_empty": -3.63}}, "dipole_e_Å": 0.14}, {"state": "the arriving gas", "is": "a molecule of Ge₂H₆", "lengths_Å": {"Ge159–Ge160": 2.4}, "stiff_vibrations_per_cm": [2136, 2141, 2145, 2146, 2155, 2156], "bonded_neighbours_Å": {"Ge159": "H166 1.52, H165 1.52, H164 1.52, Ge160 2.40", "Ge160": "H162 1.52, H163 1.52, H161 1.52, Ge159 2.40"}, "loewdin_charges_e": {"Ge159": 0.28, "Ge160": 0.28, "mean of all atoms": 0.04}, "homo_lumo_gap_eV": {"r²SCAN+rVV10": 6.99, "HSE06-D3(BJ)": 7.16}}, {"state": "the adsorbed complex", "is": "a minimum off the path, the lowest that was found with the gas whole, which may lie at another site", "energy_eV": -0.51, "lengths_Å": {"Ge159–Ge160": 2.4, "H163–Si11": 1.8, "Ge160–Si11": 3.21}, "stiff_vibrations_per_cm": [1724, 2131, 2146, 2153, 2166, 2173], "bonded_neighbours_Å": {"Si11": "H163 1.80, Si27 2.36, Si12 2.38, Ge23 2.40", "Ge159": "H165 1.52, H166 1.52, H164 1.52, Ge160 2.40", "Ge160": "H161 1.52, H162 1.52, H163 1.61, Ge159 2.40", "H163": "Ge160 1.61, Si11 1.80"}, "loewdin_charges_e": {"Si11": 0.25, "Ge159": 0.29, "Ge160": 0.38, "H163": -0.06, "mean of all atoms": 0.03}, "gap_eV": {"r²SCAN+rVV10": 1.34, "HSE06-D3(BJ)": 1.75}, "dipole_e_Å": 0.5, "other_bonds_since_the_reactants": "Si11–H163 formed"}, {"state": "the path's start", "is": "a minimum", "energy_eV": -0.35, "lengths_Å": {"Ge159–Si11": 3.82, "Ge160–Si12": 4.32, "Ge159–Ge160": 2.41}}, {"state": "the saddle", "is": "a saddle", "energy_eV": 0.11, "lengths_Å": {"Ge159–Si11": 2.78, "Ge160–Si12": 3.35, "Ge159–Ge160": 2.62}, "angles_deg": {"Ge160–Ge159–Si11": 62, "Ge159–Ge160–Si12": 108}, "imaginary_wavenumber_per_cm": 117, "stiff_vibrations_per_cm": [2033, 2108, 2125, 2142, 2153, 2187], "bonded_neighbours_Å": {"Si11": "Si27 2.38, Si12 2.46, Ge23 2.42, Ge160 2.78, Ge159 2.78", "Si12": "Ge28 2.44, Ge24 2.44, Si11 2.46", "Ge159": "H164 1.52, H165 1.53, H166 1.53, Ge160 2.62, Si11 2.78", "Ge160": "H162 1.52, H161 1.52, H163 1.54, Ge159 2.62, Si11 2.78"}, "loewdin_charges_e": {"Si11": 0.17, "Si12": -0.13, "Ge159": 0.32, "Ge160": 0.34, "mean of all atoms": 0.03}, "gap_eV": {"r²SCAN+rVV10": 1.47, "HSE06-D3(BJ)": 1.88}, "dipole_e_Å": 0.43}, {"state": "the path's end", "is": "a minimum", "energy_eV": -2.63, "lengths_Å": {"Ge159–Si11": 2.37, "Ge160–Si12": 2.37, "Ge159–Ge160": 4.14}, "stiff_vibrations_per_cm": [2113, 2114, 2125, 2127, 2131, 2135], "bonded_neighbours_Å": {"Si11": "Si27 2.37, Si12 2.41, Ge159 2.37, Ge23 2.41", "Si12": "Ge160 2.37, Ge24 2.40, Ge28 2.40, Si11 2.41", "Ge159": "H166 1.53, H165 1.53, H164 1.53, Si11 2.37", "Ge160": "H161 1.53, H163 1.53, H162 1.53, Si12 2.37"}, "loewdin_charges_e": {"Si11": 0.06, "Si12": 0.09, "Ge159": 0.24, "Ge160": 0.24, "mean of all atoms": 0.03}, "gap_eV": {"r²SCAN+rVV10": 1.91, "HSE06-D3(BJ)": 2.32}, "dipole_e_Å": 0.19}]}, "structures": {"about": "Positions in Å of the reacting groups and the atoms that hold them, with the vacuum along +z. The slab is periodic in its plane, so two bonded atoms may be printed a cell apart. The minima and saddles are r²SCAN+rVV10's.", "the path's start": "Si11 8.97 7.90 14.72; Si12 11.18 7.90 15.38; Ge23 7.96 5.86 14.03; Ge24 11.68 5.94 14.04; Si27 8.02 9.87 13.90; Ge28 11.67 9.75 13.90; Ge159 6.48 7.10 17.51; Ge160 8.57 6.50 18.54; H161 9.57 5.93 17.54; H162 9.18 7.73 19.20; H163 8.30 5.45 19.61; H164 6.61 8.33 16.62; H165 5.93 5.96 16.66; H166 5.47 7.42 18.61", "the saddle": "Si11 8.86 7.90 15.00; Si12 11.27 7.89 15.49; Ge23 8.01 5.88 13.99; Ge24 11.67 5.98 14.03; Si27 8.05 9.85 13.91; Ge28 11.67 9.71 13.91; Ge159 6.53 7.93 16.51; Ge160 8.82 7.86 17.77; H161 9.62 6.58 17.77; H162 9.62 9.15 17.88; H163 7.81 7.81 18.94; H164 5.92 8.03 15.12; H165 6.08 6.62 17.16; H166 6.10 9.15 17.32", "the path's end": "Si11 8.63 7.92 15.17; Si12 11.04 7.87 15.17; Ge23 7.98 5.92 14.00; Ge24 11.68 5.89 13.98; Si27 8.02 9.83 13.92; Ge28 11.67 9.79 13.87; Ge159 7.76 7.96 17.37; Ge160 11.90 7.99 17.38; H161 11.67 6.68 18.12; H162 13.41 8.26 17.33; H163 11.24 9.12 18.17; H164 6.23 7.88 17.32; H165 8.27 6.76 18.17; H166 8.16 9.23 18.12"}, "notes_on_the_results": {"doubts": ["Another proposed path, which might be lower, came to nothing in DFT. It reacted in another way first."]}, "run_times": ["relaxations with the learned potential PET-MAD and D3(BJ) (158 atoms): 51 s on 8 vCPUs (Intel Xeon).", "search for the step's paths with the learned potential PET-MAD and D3(BJ) (166 atoms): 4,669 s on 16 vCPUs (AMD EPYC).", "r²SCAN+rVV10 relaxation in our DFT code, with the learned potential PET-MAD choosing the steps, 5 runs (158 to 166 atoms): 112 to 367 s each on 16 vCPUs (AMD EPYC, Intel Xeon).", "r²SCAN+rVV10 single point in our DFT code, with a search for lower electronic states, 8 runs (158 to 166 atoms): 205 to 401 s each on 16 vCPUs (AMD EPYC, Intel Xeon).", "r²SCAN+rVV10 relaxation of a molecule in our DFT code, with the learned potential PET-MAD choosing the steps (8 atoms): 21 s on 8 vCPUs (AMD EPYC).", "r²SCAN+rVV10 single point of a molecule in our DFT code, with a search for lower electronic states (8 atoms): 20 s on 8 vCPUs (AMD EPYC).", "r²SCAN+rVV10 search for saddles and their ends in our DFT code, with the learned potential PET-MAD choosing the steps (166 atoms): 5,981 s on 16 vCPUs (AMD EPYC).", "rev-vdW-DF2 single point of a molecule in our DFT code, with a search for lower electronic states (8 atoms): 14 s on 8 vCPUs (AMD EPYC).", "RPBE single point of a molecule in our DFT code, with a search for lower electronic states (8 atoms): 6 s on 8 vCPUs (AMD EPYC).", "HSE06-D3(BJ) single point of a molecule in our DFT code, with a search for lower electronic states (8 atoms): 18 s on 8 vCPUs (AMD EPYC).", "ωB97M-V single point of a molecule in our DFT code, with a search for lower electronic states (8 atoms): 39 s on 8 vCPUs (AMD EPYC).", "rev-vdW-DF2 single point in our DFT code, with a search for lower electronic states (158 atoms): 152 s on 16 vCPUs (AMD EPYC).", "RPBE single point in our DFT code, with a search for lower electronic states (158 atoms): 117 s on 16 vCPUs (AMD EPYC).", "HSE06-D3(BJ) single point in our DFT code, with a search for lower electronic states (158 atoms): 29 s on one H200.", "ωB97M-V single point in our DFT code, with a search for lower electronic states (158 atoms): 92 s on one H200.", "rev-vdW-DF2 single points on 3 structures in our DFT code, with a search for lower electronic states (166 atoms): 577 s on 16 vCPUs (Intel Xeon).", "RPBE single points on 3 structures in our DFT code, with a search for lower electronic states (166 atoms): 378 s on 16 vCPUs (AMD EPYC).", "HSE06-D3(BJ) single points on 3 structures in our DFT code, with a search for lower electronic states (166 atoms): 92 s on one H200.", "ωB97M-V single points on 3 structures in our DFT code, with a search for lower electronic states (166 atoms): 277 s on one H200.", "r²SCAN+rVV10 force constants by finite differences in our DFT code, 4 runs (158 to 166 atoms): 953 to 2,472 s each on 16 vCPUs (AMD EPYC, Intel Xeon).", "r²SCAN+rVV10 force constants by finite differences in our DFT code (8 atoms): 106 s on 8 vCPUs (AMD EPYC)."]}